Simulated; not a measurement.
{"material": "amorphous SiO₂/largely crystalline HfO₂ with an oxide layer of 75% Ta and 25% In", "family": "dipole layers between amorphous silica and largely crystalline hafnia", "design": {"dopant": "In", "codopant": "Ta", "share": 75}, "added_cations_1e14_per_cm2": {"In": 1.81, "Ta": 5.44}, "method": "Learned potentials made this structure. NEP89 quenched the two films, and PET-MAD relaxed them, and then, with every mass set to 25 u, melted the middle of the stack at 5000 K, held it at 3200 K for 4.5 ps, cooled it to 1400 K in 9 ps and then to 100 K, and relaxed it. r²SCAN at 500 eV (PAW, Γ point, dipole correction) then relaxed it for up to 12 steps, towards 0.12 eV/Å. Atoms tagged 0 stayed where the potentials put them, and those tagged 2 moved as one body. The undoped stacks' and crystalline oxides' values were calculated beforehand in the DFT code, with the same PAW files. A threshold shift is the vacuum step of a blank, which is the same stack with a layer of HfO₂, less this stack's.", "check_against_measurements": "This method missed its check: for six elements, differences between mean shifts were 0.32 V off, where 0.25 was allowed and predicting no change gives 0.44. That supports a large change's direction, and not its size. The other quantities are unchecked. No measured shift was compared for In.", "limits": "There is no silicon channel, gate metal or fixed charge, and the layer was put at the interface by hand. The potentials have no explicit long-range electrostatics. PET-MAD's energies favour large dipoles more than r²SCAN's do, so it probably exaggerates differences between layers. The slab's free faces can set its gap. The melt's height is fixed by an assumed volume for each oxide, which the added thickness mostly repeats.", "note": "This is one small glass. Its step scatters from glass to glass by 0.6 to 1.2 V, depending on the layer, so only the mean of many is a prediction. A state's shares are as the DFT code divides it among the atoms, and another division would give other shares.", "zero_of_the_shifts": "The blank only adds HfO₂ to HfO₂, which should shift nothing, yet its vacuum step lies 0.26 ± 0.05 V from that of the stack with no layer, for an unknown cause. So the zero of these shifts is unsure by about that much, and those from the blank were mostly more negative than the measured ones. This layer's mean shift is negative from the blank and positive from the stack with no layer, so the calculation doesn't show which way it moves a threshold.", "threshold_shift_of_all_cells_V": {"mean": -0.148, "standard_error": 0.063, "cells": 125, "mean_from_the_stack_with_no_layer": 0.108}, "r2SCAN": {"vacuum_step_hafnia_less_silica_eV": -1.481, "slab_gap_eV": 3.803, "highest_filled_state_shares": {"O": 0.95, "Si": 0.0, "Hf": 0.05, "In": 0.0, "Ta": 0.0}, "lowest_empty_state_shares": {"O": 0.35, "Si": 0.0, "Hf": 0.07, "In": 0.0, "Ta": 0.58}, "threshold_shift_V": 0.747, "largest_force_left_eV_per_angstrom": 0.049, "dopants": {"In": {"effective_coordination_number": 5.13, "oxygen_bond_angstrom": 2.142, "share_of_its_oxygens_on_Si": 0.3, "share_of_its_oxygens_on_Hf": 0.4}, "Ta": {"effective_coordination_number": 4.8, "oxygen_bond_angstrom": 1.936, "share_of_its_oxygens_on_Si": 0.24, "share_of_its_oxygens_on_Hf": 0.48}}, "Si_O_Si_bridges": 44, "oxygens_on_one_Si": 8, "O_O_bonds": 0}, "structure_from_the_learned_potentials": {"cell_angstrom": [10.5, 10.5, 29.0], "elements": "O O Si O O O O O O O Si O O O Si Si O O Si Si O O Si Si O O Si O Si Si O Si Si Si Si Si O Si Si O Si O Si O O O O O Si O O O O O O Si O O O O O O O Si O O Si O O O O O O Hf Hf Hf O O O Hf O O O O O Hf O O O Hf Hf Hf O O O Hf O O O O O Hf O O O O O O O Hf O O O O Hf O Hf O O Hf Hf O O O Hf O O O O O Hf O Hf Hf Hf Hf O Hf O O O Hf O Hf O O O O O In Ta Ta O O O O O O O O O O Ta Ta O O In Ta O Ta", "tags": "10100010110100101111011010000011100011111111101011110000100000100001011122112221211122111112122221211212212122121111121221112222222111121112222111111111111111111111111111", "positions_angstrom": [[8.46, 8.614, 9.922], [10.096, 2.97, 5.927], [0.842, 10.391, 11.241], [10.276, 7.886, 8.05], [8.275, 9.634, 7.406], [0.673, 5.413, 7.168], [8.096, 4.878, 10.264], [6.567, 9.819, 5.262], [1.109, 6.294, 9.599], [4.741, 7.944, 12.153], [7.968, 6.648, 6.276], [4.109, 3.825, 12.762], [10.433, 0.871, 7.471], [6.603, 4.826, 8.268], [4.591, 7.675, 13.763], [10.237, 1.318, 5.916], [1.591, 5.455, 14.589], [8.834, 1.975, 12.524], [7.6, 1.572, 11.525], [2.176, 5.473, 10.488], [8.426, 7.992, 5.42], [3.825, 2.09, 10.909], [4.934, 3.042, 11.664], [3.906, 7.888, 7.826], [3.536, 6.26, 10.654], [9.047, 0.356, 5.292], [1.273, 0.52, 8.302], [5.052, 3.951, 6.446], [8.095, 9.594, 5.794], [8.754, 8.41, 8.358], [5.553, 4.105, 10.592], [4.682, 7.359, 10.628], [3.14, 2.628, 9.551], [2.573, 0.771, 5.762], [4.541, 2.48, 6.897], [5.128, 10.182, 5.927], [1.946, 9.756, 12.273], [10.279, 2.596, 12.14], [8.475, 9.176, 11.451], [8.196, 8.168, 12.69], [6.548, 5.142, 9.868], [6.967, 3.728, 16.503], [0.674, 5.14, 13.244], [2.559, 4.111, 9.746], [1.595, 5.366, 11.972], [2.347, 10.496, 7.198], [6.208, 2.132, 12.111], [4.578, 6.407, 7.677], [8.954, 3.582, 9.804], [10.195, 3.534, 10.83], [6.1, 6.646, 10.275], [8.031, 2.241, 10.075], [7.896, 7.128, 7.845], [5.435, 1.147, 6.609], [3.135, 2.264, 6.101], [9.962, 4.317, 6.889], [7.479, 10.462, 11.45], [4.354, 2.448, 8.503], [2.32, 7.533, 7.587], [6.473, 6.124, 5.918], [8.878, 5.3, 6.166], [1.109, 0.936, 5.081], [4.259, 8.354, 9.378], [0.96, 6.769, 8.062], [9.624, 3.639, 8.336], [4.681, 8.892, 6.812], [5.628, 5.337, 7.069], [1.857, 1.859, 8.97], [3.78, 10.468, 5.003], [9.978, 9.708, 11.685], [0.824, 1.431, 11.735], [1.056, 10.106, 9.647], [6.002, 5.646, 21.987], [7.257, 2.144, 23.568], [8.374, 4.059, 17.966], [6.43, 2.118, 19.924], [8.726, 5.648, 22.173], [6.003, 2.145, 21.986], [5.965, 0.395, 23.943], [3.7, 7.563, 18.678], [5.964, 7.401, 23.942], [2.206, 0.451, 20.036], [2.517, 1.957, 17.825], [5.286, 7.66, 16.872], [0.71, 3.897, 23.934], [9.842, 7.396, 22.461], [1.917, 5.457, 17.735], [9.997, 9.141, 18.263], [4.273, 4.386, 16.522], [3.69, 0.352, 18.609], [8.861, 0.321, 17.532], [7.26, 9.143, 23.568], [4.982, 0.14, 16.781], [3.478, 2.147, 22.182], [6.006, 9.141, 21.985], [9.84, 3.896, 22.46], [0.711, 0.396, 23.935], [10.01, 6.506, 15.946], [8.727, 9.145, 22.174], [7.381, 4.003, 19.772], [7.419, 7.43, 20.036], [4.59, 7.399, 22.472], [10.159, 3.798, 20.3], [8.407, 7.394, 23.991], [3.152, 3.896, 23.994], [4.844, 7.338, 20.393], [5.964, 3.899, 23.943], [2.07, 7.248, 19.833], [8.405, 3.896, 23.987], [2.002, 9.145, 23.568], [2.122, 3.849, 19.752], [0.71, 7.396, 23.935], [4.842, 9.183, 18.815], [7.324, 5.908, 17.969], [6.141, 5.687, 19.874], [9.928, 0.859, 15.921], [0.91, 2.052, 19.926], [0.753, 5.64, 21.978], [7.841, 2.024, 18.186], [2.004, 5.644, 23.567], [7.259, 5.646, 23.568], [10.071, 7.417, 20.24], [4.886, 0.625, 20.299], [9.86, 5.638, 18.374], [9.841, 0.397, 22.462], [3.475, 9.149, 22.182], [3.151, 0.397, 23.997], [3.476, 5.648, 22.181], [0.75, 2.144, 21.98], [8.407, 0.395, 23.99], [4.591, 0.397, 22.474], [10.221, 0.359, 20.409], [8.8, 7.456, 18.572], [0.923, 9.224, 19.781], [6.43, 9.259, 19.978], [4.592, 3.899, 22.471], [7.434, 9.168, 18.032], [3.684, 3.874, 18.446], [0.05, 1.482, 18.173], [0.752, 9.142, 21.98], [8.723, 2.145, 22.174], [2.004, 2.146, 23.566], [3.15, 7.396, 23.996], [0.838, 5.522, 19.815], [4.994, 2.297, 15.019], [0.159, 8.626, 14.371], [5.578, 8.784, 14.473], [8.03, 8.594, 15.652], [4.724, 6.179, 14.356], [3.582, 4.091, 14.629], [8.823, 7.325, 14.352], [6.013, 1.972, 16.429], [2.425, 9.219, 18.223], [10.063, 3.614, 16.758], [4.583, 5.7, 18.566], [5.1, 2.261, 18.238], [7.51, 6.149, 14.781], [9.884, 6.065, 13.289], [1.932, 0.406, 15.338], [0.32, 3.538, 13.333], [1.743, 3.322, 15.678], [4.871, 3.859, 20.267], [1.73, 9.434, 14.125], [0.68, 5.12, 16.346], [7.288, 0.576, 16.059], [3.084, 8.19, 14.28], [5.944, 5.709, 16.119], [6.239, 9.178, 16.207], [7.449, 0.414, 20.118], [1.013, 1.754, 16.444]]}, "structure_after_r2SCAN": {"cell_angstrom": [10.5, 10.5, 29.0], "elements": "O O Si O O O O O O O Si O O O Si Si O O Si Si O O Si Si O O Si O Si Si O Si Si Si Si Si O Si Si O Si O Si O O O O O Si O O O O O O Si O O O O O O O Si O O Si O O O O O O Hf Hf Hf O O O Hf O O O O O Hf O O O Hf Hf Hf O O O Hf O O O O O Hf O O O O O O O Hf O O O O Hf O Hf O O Hf Hf O O O Hf O O O O O Hf O Hf Hf Hf Hf O Hf O O O Hf O Hf O O O O O In Ta Ta O O O O O O O O O O Ta Ta O O In Ta O Ta", "tags": "10100010110100101111011010000011100011111111101011110000100000100001011122112221211122111112122221211212212122121111121221112222222111121112222111111111111111111111111111", "positions_angstrom": [[8.492, 8.63, 9.916], [10.096, 2.97, 5.927], [0.912, 10.416, 11.244], [10.276, 7.886, 8.05], [8.275, 9.634, 7.406], [0.673, 5.413, 7.168], [8.121, 4.872, 10.266], [6.567, 9.819, 5.262], [1.122, 6.307, 9.605], [4.833, 7.962, 12.101], [7.968, 6.648, 6.276], [4.202, 3.868, 12.684], [10.433, 0.871, 7.471], [6.603, 4.826, 8.268], [4.789, 7.676, 13.707], [10.237, 1.318, 5.916], [1.789, 5.501, 14.473], [8.841, 2.02, 12.539], [7.642, 1.572, 11.511], [2.241, 5.467, 10.405], [8.426, 7.992, 5.42], [3.777, 2.132, 10.892], [4.963, 3.033, 11.59], [3.906, 7.888, 7.826], [3.569, 6.298, 10.618], [9.047, 0.356, 5.292], [1.273, 0.52, 8.302], [5.052, 3.951, 6.446], [8.095, 9.594, 5.794], [8.754, 8.41, 8.358], [5.578, 4.092, 10.528], [4.73, 7.375, 10.586], [3.125, 2.648, 9.51], [2.573, 0.771, 5.762], [4.541, 2.48, 6.897], [5.128, 10.182, 5.927], [2.073, 9.79, 12.216], [10.302, 2.618, 12.168], [8.558, 9.194, 11.431], [8.308, 8.152, 12.635], [6.58, 5.144, 9.854], [7.379, 3.646, 16.329], [0.842, 5.118, 13.172], [2.626, 4.169, 9.563], [1.742, 5.152, 11.88], [2.347, 10.496, 7.198], [6.212, 2.093, 12.018], [4.578, 6.407, 7.677], [8.988, 3.581, 9.812], [10.225, 3.542, 10.846], [6.142, 6.65, 10.246], [8.094, 2.224, 10.067], [7.896, 7.128, 7.845], [5.435, 1.147, 6.609], [3.135, 2.264, 6.101], [9.962, 4.317, 6.889], [7.555, 10.463, 11.467], [4.354, 2.448, 8.503], [2.32, 7.533, 7.587], [6.473, 6.124, 5.918], [8.878, 5.3, 6.166], [1.109, 0.936, 5.081], [4.293, 8.38, 9.358], [0.96, 6.769, 8.062], [9.624, 3.639, 8.336], [4.681, 8.892, 6.812], [5.628, 5.337, 7.069], [1.832, 1.879, 8.958], [3.78, 10.468, 5.003], [10.058, 9.714, 11.679], [0.847, 1.446, 11.774], [1.096, 10.115, 9.649], [6.47, 5.583, 21.779], [7.724, 2.081, 23.36], [8.769, 3.968, 17.815], [6.877, 2.013, 19.726], [9.193, 5.585, 21.965], [6.47, 2.082, 21.778], [6.432, 0.332, 23.735], [4.082, 7.496, 18.485], [6.431, 7.338, 23.734], [2.629, 0.388, 19.858], [2.85, 1.975, 17.734], [5.639, 7.583, 16.724], [1.178, 3.834, 23.727], [10.309, 7.333, 22.253], [2.302, 5.623, 17.54], [10.37, 9.08, 18.031], [4.73, 4.258, 16.401], [4.065, 0.3, 18.419], [9.219, 0.249, 17.288], [7.726, 9.08, 23.36], [5.275, 0.117, 16.556], [3.945, 2.084, 21.974], [6.473, 9.078, 21.777], [10.307, 3.833, 22.252], [1.178, 0.333, 23.727], [10.212, 6.488, 15.871], [9.194, 9.082, 21.966], [7.786, 3.935, 19.596], [7.86, 7.364, 19.812], [5.057, 7.336, 22.265], [10.596, 3.725, 20.084], [8.874, 7.331, 23.783], [3.619, 3.833, 23.787], [5.308, 7.315, 20.179], [6.431, 3.836, 23.735], [2.51, 7.224, 19.714], [8.872, 3.833, 23.779], [2.469, 9.082, 23.36], [2.546, 3.866, 19.555], [1.177, 7.333, 23.727], [5.213, 9.138, 18.591], [7.73, 5.827, 17.778], [6.583, 5.646, 19.674], [10.234, 0.942, 15.701], [1.334, 2.002, 19.698], [1.22, 5.577, 21.771], [8.286, 1.946, 18.036], [2.471, 5.581, 23.359], [7.726, 5.583, 23.36], [10.502, 7.368, 20.005], [5.317, 0.553, 20.091], [10.284, 5.556, 18.198], [10.308, 0.334, 22.254], [3.942, 9.086, 21.974], [3.618, 0.334, 23.789], [3.943, 5.585, 21.973], [1.217, 2.081, 21.772], [8.874, 0.332, 23.782], [5.058, 0.334, 22.266], [10.656, 0.307, 20.207], [9.222, 7.388, 18.325], [1.321, 9.176, 19.564], [6.818, 9.172, 19.759], [5.059, 3.836, 22.263], [7.783, 9.123, 17.843], [4.138, 3.785, 18.325], [0.445, 1.328, 17.982], [1.219, 9.078, 21.772], [9.19, 2.082, 21.966], [2.471, 2.083, 23.359], [3.617, 7.333, 23.788], [1.28, 5.508, 19.632], [5.323, 2.263, 14.783], [0.391, 8.641, 14.341], [5.857, 8.737, 14.358], [8.341, 8.631, 15.514], [4.938, 6.176, 14.29], [3.852, 4.175, 14.56], [9.068, 7.338, 14.23], [6.331, 1.967, 16.192], [2.795, 9.159, 18.024], [10.49, 3.547, 16.679], [4.99, 5.64, 18.41], [5.499, 2.17, 18.057], [7.779, 6.132, 14.636], [10.137, 6.146, 13.125], [2.242, 0.46, 15.222], [0.345, 3.559, 13.374], [2.126, 3.412, 15.613], [5.301, 3.783, 20.08], [1.956, 9.456, 14.068], [0.995, 5.167, 16.265], [7.593, 0.55, 15.886], [3.318, 8.222, 14.268], [6.305, 5.653, 16.003], [6.528, 9.158, 16.079], [7.868, 0.312, 19.946], [1.318, 1.809, 16.293]]}, "run_times": ["melt and quench of 2 cells with the learned potential PET-MAD, 64 runs (170 atoms): 2,376 to 5,275 s each on 4 vCPUs (AMD EPYC, Intel Xeon).", "r²SCAN relaxation, 128 runs (170 atoms): 103 to 959 s each on 16 vCPUs (AMD EPYC, Intel Xeon).", "HSE06 single point, 4 runs (170 atoms): 453 to 756 s each on 16 vCPUs (AMD EPYC, Intel Xeon)."]}